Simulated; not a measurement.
{"formula": "SrMgIr", "space_group": "Pnma", "property": "optical response and colour of a metal", "method": {"name": "r²SCAN", "program": "dft", "known_error": "In our tests on 21 metals, its reflectance near 633 nm missed the measured one by 4 percentage points in the median, but by 19 to 28 in copper, TiN and AuAl₂, and in an earlier test by 38 in VN."}, "notes": ["The spectrum is that of independent particles, without local fields or spin–orbit coupling. The free electrons' damping isn't calculated, but taken as 0.1 eV. The transitions between bands are smeared by 0.1 eV, and their lifetimes, which would smooth peaks and dips, are left out.", "A reflectance is a flat surface's at normal incidence, and the colour is that of its mirror reflection in daylight. They and ε are means over polarisations. The film is free-standing and has that mean ε, and the sunlight is AM1.5G. The sphere is far smaller than the wavelength, and a value for a range is a mean over photon energy.", "The lowest plasmon is taken as the first energy at which ε₁ rises through zero with an ε₂ under 2, or under 5 if that zero is sharp. The strongest peak of energy loss can lie far higher."], "structure": {"cell": {"a": 7.481, "b": 4.321, "c": 8.486}, "sites": [["Sr", "4c", 0.0258, 0.25, 0.1751], ["Mg", "4c", 0.1355, 0.25, 0.559], ["Ir", "4c", 0.2794, 0.25, 0.8761]], "relaxed_in": "r²SCAN", "starting_structure": "a calculated one from the Alexandria database"}, "values": {"unscreened_plasma_energy_of_free_electrons_eV": 3.11, "least_unscreened_plasma_energy_over_polarisations_eV": 2.85, "polarisation_of_plasmon_and_onset": "along c", "lowest_plasmon_eV": 7.4, "interband_onset_eV": null, "reflectance_percent": {"450 nm": 51, "550 nm": 50, "633 nm": 51, "650 nm": 51}, "permittivity_at_633_nm": {"ε1": 0.34, "ε2": 17}, "interband_ε2": {"0.5 eV": 49, "0.75 eV": 23, "1 eV": 23, "1.25 eV": 24, "1.5 eV": 20, "2 eV": 16, "3 eV": 11, "5 eV": 4.3}, "colour_CIELAB": {"L*": 76, "a*": 1, "b*": 0, "C*": 1}, "sunlight_absorbed_by_an_opaque_piece_percent": 46, "daylight_through_a_10_nm_film_percent": 28, "width_of_hyperbolic_range_eV": 0.0, "absorption_of_a_small_sphere_in_water_um2_per_um3": {"400 to 700 nm": 18, "700 to 1350 nm": 6.3}, "mean_interband_ε2_from_800_to_2500_nm": 25}, "ground_state": {"method": "r²SCAN", "program": "dft", "energy_above_hull_meV_per_atom": 77, "magnetic_order": "none"}, "notes_on_the_results": {"notes": ["The free electrons' plasma energy is 3.11 eV (3.0 along a, 2.8 along b and 3.4 along c). The plasmon is given for light polarised along c, where the crystal conducts best. That polarisation's ε₁ first rises through zero at 2.24 eV, but with an ε₂ of 13 that is too damped to count as a plasmon. The lowest zero that is sharp, or has little loss, is the plasmon at 7.40 eV. By axis, the lowest plasmons are: 7.34 eV (a zero at 0.85 eV is too damped) along a, 7.01 eV (a zero at 0.76 eV is too damped) along b and 7.40 eV (a zero at 2.24 eV is too damped) along c.", "For light polarised along c, the ε₂ of the transitions between bands is already over 1 at 0.3 eV, the lowest energy that is looked at, so no onset is given. A clear window, in which it stays under 1 just above the plasmon, is looked for only where the plasmon lies under 5 eV.", "At 633 nm, by axis, ε is 0.32 + 20i along a, 2.4 + 16i along b and −1.7 + 14i along c. Depending on the polarisation, it reflects 53% along a, 48% along b and 50% along c, a contrast of 5 points.", "Between 0.5 and 5 eV, a small sphere of it in water absorbs with its most prominent peak at 4.51 eV, where its cross-section for each volume is 116 μm² per μm³ and ε is −2.3 + 3.3i for the polarisation that absorbs most. The sphere's plasmon needs ε₁ near −3.5 and a small ε₂.", "From 0.77 eV to 2.58 eV, ε₁ is negative for one polarisation and positive for another, and that is the widest of several such stretches. But to count as hyperbolic it has to be larger in size than ε₂ in both, and no such range is 0.05 eV wide. Within that stretch it comes nearest at 0.87 eV, where ε is 1.4 + 20i along a, 7.9 + 24i along b and −8.5 + 25i along c."]}, "run_times": {"this_property": ["r²SCAN single point with independent-particle optics (12 atoms, 224 k-points, 112-point k-mesh for the optics, 193 bands, k·p interpolation between the k-points): 2.6 min on 4 vCPUs (AMD EPYC)."]}}